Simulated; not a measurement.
{"formula": "Ba4TaP4", "space_group": "P4_2/nmc", "property": "Bader charges", "method": {"name": "r²SCAN+rVV10, with Bader's analysis of the density", "program": "our DFT code", "known_error": "In our tests on over 100 crystals, our DFT code's and VASP's mean charges of an element differed by 0.01 e in the median, and by about 0.3 e at most, in perchlorates, where our DFT code's match a calculation with all the electrons."}, "notes": ["A Bader charge is not an oxidation state: in a salt it's usually smaller, and in an alloy it also counts how the atoms share the space.", "Our own script averages the atoms' charges, and gives any maximum of the density on a bond between two like atoms of a non-metal or metalloid to those atoms.", "Electrons between the atoms, as in an electride, count as an atom's unless the density has a maximum there.", "The values leave out spin–orbit coupling.", "The remaining notes are on the crystal's structure and ground state.", "r²SCAN+rVV10 can give a metal moments that are too large, or that the real one lacks, and can choose the wrong order."], "values": {"mean_charges_e": {"Ba": 1.27, "Ta": 1.42, "P": -1.62}, "mean_basin_volumes_Å3": {"Ba": 30.2, "Ta": 15.6, "P": 38.0}}, "structure": {"origin_choice": 2, "cell": {"a": 9.214, "c": 6.798}, "sites": [["Ba", "8g", 0.25, 0.0307, 0.5772], ["Ta", "2a", 0.75, 0.25, 0.75], ["P", "8g", 0.25, 0.5338, 0.0535]], "relaxed_in": "r²SCAN+rVV10", "starting_structure": "a calculated one from the Alexandria database"}, "ground_state": {"method": "r²SCAN+rVV10", "program": "our DFT code", "energy_above_hull_meV_per_atom": 70, "magnetic_order": "ferromagnetic"}, "run_times": {"this_property": ["Our DFT code, r²SCAN+rVV10 single point with Bader charges (18 atoms, 160 k-points, spin-polarised): 37 s on 16 vCPUs (AMD EPYC)."]}}